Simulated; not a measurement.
{"formula": "TbNbO4", "space_group": "C2/c", "property": "electronic permittivity and Born charges", "method": {"name": "HSE06 perturbation theory, with the ions held, on the structure from r²SCAN", "program": "our DFT code", "known_error": "In our tests of HSE06 on 19 crystals without moments, the electronic permittivity was typically 2% from the measured one, and at worst 35% too low, but no tested crystal had 4f in the core."}, "notes": ["The indices and the reflectance, at normal incidence, hold well below the gap and above the vibrations, and the polarisability is by Clausius and Mossotti's relation. A single permittivity is a mean over directions, and the single index and the reflectance follow from the mean electronic permittivity. The principal indices are listed lowest first, and the birefringence is their spread.", "Tensors have x along a and y in the plane of a and b, and a Born tensor is that of the atom at its site's listed position, with a row for each direction of the field. An element's sites are numbered in the structure's order.", "The structure's stability wasn't tested in HSE06.", "The remaining notes are on the crystal's structure and ground state.", "Tb is calculated as trivalent, with its 4f electrons held in the core, so their moment and levels are left out. Its PAW file is pslibrary's, regenerated with an added f projector that was set by agreement with VASP.", "Tb's filled 4f level can really lie above the anions' bands, and narrow the gap greatly.", "The gap in r²SCAN is usually too narrow, unless a real 4f level lies inside it."], "structure": {"cell": {"a": 7.106, "b": 11.018, "c": 5.104, "beta": 131.81}, "sites": [["Tb", "4e", 0, 0.1284, 0.25], ["Nb", "4e", 0, 0.6081, 0.25], ["O", "8f", 0.1593, 0.2898, 0.6612], ["O", "8f", 0.2466, 0.4675, 0.1997]], "relaxed_in": "r²SCAN", "starting_structure": "a calculated one from the Materials Project"}, "values": {"electronic_permittivity": 4.26, "refractive_index": 2.06, "principal_refractive_indices": [2.025, 2.04, 2.127], "birefringence": 0.102, "reflectance_below_the_gap": 0.121, "electronic_polarisability_Å3_per_formula_unit": 9.26, "electronic_permittivity_tensor": [[4.38, 0, -0.18], [0, 4.1, 0], [-0.18, 0, 4.31]], "born_charges_e": [{"site": "Tb", "mean": 4.28, "tensor": [[4.5, 0, -0.09], [0, 3.95, 0], [0.38, 0, 4.38]]}, {"site": "Nb", "mean": 5.5, "tensor": [[5.69, 0, -0.52], [0, 5.28, 0], [-1.03, 0, 5.52]]}, {"site": "O1", "mean": -2.43, "tensor": [[-3.31, 1.0, 0.35], [0.97, -2.47, -0.52], [0.4, -0.42, -1.52]]}, {"site": "O2", "mean": -2.46, "tensor": [[-1.79, 0.07, -0.05], [-0.04, -2.14, -0.68], [-0.07, -0.7, -3.44]]}]}, "ground_state": {"method": "r²SCAN", "program": "our DFT code", "energy_above_hull_meV_per_atom": 0, "magnetic_order_without_4f_moments": "none"}, "notes_on_the_results": {"notes": ["The field's first k-mesh was too coarse, so HSE06's response is from a finer one."]}, "run_times": {"this_property": ["Our DFT code, HSE06 single point (12 atoms, 16 k-points): 35 s on 16 vCPUs (Intel Xeon).", "Our DFT code, HSE06 DFPT permittivity and Born charges with their ground state, 2 runs (12 atoms): 2.5 min (16 k-points) and 9.9 min (75 k-points) on 16 vCPUs (Intel Xeon).", "Together these used 3.5 vCPU-hours."]}}